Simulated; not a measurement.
{"series": "Exchange of hydroxide, oxide or water for C₂H₄O₂, to give M(V) with 2 × acetate, at a net charge of 0", "what_changes": "the element M", "about": "These values are gathered from the members' own records, and the series may have further members that aren't given here. A pair of members is compared in the methods that have both. The methods disagree on it if two put it in opposite orders, each by more than any stated margin, and it's otherwise too close to tell if one is within that margin. Signs are counted likewise. A percentage is null where the mean size is within the margin. Agreement between methods doesn't show that they're right.", "quantities": [{"quantity": "log₁₀ K of exchange, with 12 outer waters", "methods_and_checks": ["Single points in def2-TZVPD and SMD water, with any CCSD(T) in a local approximation (DLPNO) and near its basis limit, on B3LYP-D4's structures and vibrations of the lowest forms that a learned potential proposed, at 25 °C. Any CCSD(T) has ωB97M-V's outer waters. All methods share their arrangements, which scatter by about 6 kJ/mol a solute, so small differences between members may be chance. We found too few measured constants of this sort to check it. As a rough guide, this is the check of our binding constants. Against 553 binding constants that were measured, or follow from measured constants, ωB97M-V's values with 12 outer waters were 2.5 powers of ten off on average (50% of their mean size), with a mean error of +1.8.", "The local approximation can err more for a metal's oxo ions than for other species. On seven such reactions it was within 0.04 eV of canonical CCSD(T) for four, and off by 1.0, 2.2 and 2.3 powers of ten for the rest, the last being for HMnO₄'s pKa with no outer waters, which it puts at −2.0 against the canonical −4.3 (about 50% off)."], "members": [{"member": "Nb", "note": "[NbO(C₂H₃O₂)(OH)₂(H₂O)₂] + C₂H₄O₂ ⇌ [NbO(C₂H₃O₂)(C₂H₄O₂)(OH)₂(H₂O)] + H₂O.", "ωB97M-V": -0.6, "PBE0-D3(BJ)": -2.0, "r²SCAN-D4": -2.1, "CCSD(T)": -1.2}, {"member": "Ta", "note": "[Ta(C₂H₃O₂)(OH)₄(H₂O)] + C₂H₄O₂ ⇌ [Ta(C₂H₃O₂)₂(OH)₃] + 2 H₂O.", "ωB97M-V": -0.4, "PBE0-D3(BJ)": -2.5, "r²SCAN-D4": -1.9, "CCSD(T)": 0.8}], "agreement": {"margin": 0.5, "all methods": {"on_each_member's_sign": {"agree": 1, "disagree": 1}, "on_each_pair's_order": {"agree": 0, "disagree": 0, "too_close_to_tell": 1}}, "PBE0-D3(BJ) against ωB97M-V": {"on_each_member's_sign": {"agree": 1, "disagree": 0, "too_close_to_tell": 1}, "on_each_pair's_order": {"agree": 0, "disagree": 0, "too_close_to_tell": 1}, "mean_difference": -1.75, "mean_absolute_difference_as_percent_of_the_mean_size": null, "mean_absolute_difference_in_changes_between_members_as_percent_of_their_mean_size": null}, "r²SCAN-D4 against ωB97M-V": {"on_each_member's_sign": {"agree": 1, "disagree": 0, "too_close_to_tell": 1}, "on_each_pair's_order": {"agree": 0, "disagree": 0, "too_close_to_tell": 1}, "mean_difference": -1.5, "mean_absolute_difference_as_percent_of_the_mean_size": null, "mean_absolute_difference_in_changes_between_members_as_percent_of_their_mean_size": null}, "CCSD(T) against ωB97M-V": {"on_each_member's_sign": {"agree": 1, "disagree": 0, "too_close_to_tell": 1}, "on_each_pair's_order": {"agree": 0, "disagree": 0, "too_close_to_tell": 1}, "mean_difference": 0.3, "mean_absolute_difference_as_percent_of_the_mean_size": null, "mean_absolute_difference_in_changes_between_members_as_percent_of_their_mean_size": null}}}, {"quantity": "log₁₀ K of exchange, with no outer waters", "methods_and_checks": ["Single points in def2-TZVPD and SMD water, with any CCSD(T) in a local approximation (DLPNO) and near its basis limit, on B3LYP-D4's structures and vibrations of the lowest forms that a learned potential proposed, at 25 °C. Each species' form was chosen by ωB97M-V, allowing for outer waters, and so needn't be its lowest without them, or in another method. We found too few measured constants of this sort to check it. As a rough guide, this is the check of our binding constants. Against 553 binding constants that were measured, or follow from measured constants, ωB97M-V's values with no outer waters were 9.3 powers of ten off on average (185% of their mean size), with a mean error of +9.3.", "The local approximation can err more for a metal's oxo ions than for other species. On seven such reactions it was within 0.04 eV of canonical CCSD(T) for four, and off by 1.0, 2.2 and 2.3 powers of ten for the rest, the last being for HMnO₄'s pKa with no outer waters, which it puts at −2.0 against the canonical −4.3 (about 50% off)."], "members": [{"member": "Nb", "note": "[NbO(C₂H₃O₂)(OH)₂(H₂O)₂] + C₂H₄O₂ ⇌ [NbO(C₂H₃O₂)(C₂H₄O₂)(OH)₂(H₂O)] + H₂O.", "ωB97M-V": -1.3, "PBE0-D3(BJ)": -1.5, "r²SCAN-D4": -1.5, "LC-ωPBE-D3(BJ)": -1.5, "CCSD(T)": -1.9}, {"member": "Ta", "note": "[Ta(C₂H₃O₂)(OH)₄(H₂O)] + C₂H₄O₂ ⇌ [Ta(C₂H₃O₂)₂(OH)₃] + 2 H₂O.", "ωB97M-V": 1.0, "PBE0-D3(BJ)": -0.3, "r²SCAN-D4": 0.3, "LC-ωPBE-D3(BJ)": 0.7, "CCSD(T)": 2.1}], "agreement": {"margin": 0.5, "all methods": {"on_each_member's_sign": {"agree": 1, "disagree": 0, "too_close_to_tell": 1}, "on_each_pair's_order": {"agree": 1, "disagree": 0}}, "PBE0-D3(BJ) against ωB97M-V": {"on_each_member's_sign": {"agree": 1, "disagree": 0, "too_close_to_tell": 1}, "on_each_pair's_order": {"agree": 1, "disagree": 0}, "mean_difference": -0.75, "mean_absolute_difference_as_percent_of_the_mean_size": 65.2, "mean_absolute_difference_in_changes_between_members_as_percent_of_their_mean_size": 47.8}, "r²SCAN-D4 against ωB97M-V": {"on_each_member's_sign": {"agree": 1, "disagree": 0, "too_close_to_tell": 1}, "on_each_pair's_order": {"agree": 1, "disagree": 0}, "mean_difference": -0.45, "mean_absolute_difference_as_percent_of_the_mean_size": 39.1, "mean_absolute_difference_in_changes_between_members_as_percent_of_their_mean_size": 21.7}, "LC-ωPBE-D3(BJ) against ωB97M-V": {"on_each_member's_sign": {"agree": 2, "disagree": 0}, "on_each_pair's_order": {"agree": 1, "disagree": 0}, "mean_difference": -0.25, "mean_absolute_difference_as_percent_of_the_mean_size": 21.7, "mean_absolute_difference_in_changes_between_members_as_percent_of_their_mean_size": 4.3}, "CCSD(T) against ωB97M-V": {"on_each_member's_sign": {"agree": 2, "disagree": 0}, "on_each_pair's_order": {"agree": 1, "disagree": 0}, "mean_difference": 0.25, "mean_absolute_difference_as_percent_of_the_mean_size": 73.9, "mean_absolute_difference_in_changes_between_members_as_percent_of_their_mean_size": 73.9}}}, {"quantity": "the product's shortest bond from the centre to that ligand, in Å", "methods_and_checks": ["B3LYP-D4 in C-PCM water, with no outer waters. Each species' form was chosen by ωB97M-V, allowing for outer waters, and so needn't be its lowest without them, or in another method."], "members": [{"member": "Nb", "note": "In [NbO(C₂H₃O₂)(C₂H₄O₂)(OH)₂(H₂O)].", "B3LYP-D4": 2.109}, {"member": "Ta", "note": "In [Ta(C₂H₃O₂)₂(OH)₃].", "B3LYP-D4": 2.183}]}]}